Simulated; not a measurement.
{"formula": "La3Ni6Zn5", "space_group": "Immm", "property": "orbital make-up of the electronic states", "method": {"name": "r²SCAN, with Löwdin's projections of the states", "program": "our DFT code", "known_error": "In our tests on 61 crystals, our DFT code and VASP agreed within 0.05 eV on a centre and 1 point on a share nine times in ten, but another choice of orbitals often changes a share by 10 to 60% of itself, and typically moves a centre by 0.1 eV, or by 0.3 for an early metal's d and 0.7 for a metal's p."}, "notes": ["Our DFT code projects the states on free atoms' orbitals, made orthogonal by Löwdin's method, and our own script averages over energy, so counts and shares are approximate.", "A shell's centre is the mean energy of the middle 80% of its filled states, over all its element's atoms, and its marks are the means around their 10% and 90% points. Its count includes its share of the bonds, so a formally empty shell has one too.", "In our tests against measurement (in arXiv:1505.05245 and arXiv:2007.11150), r²SCAN put the d states of Zn and Cd 1.6 to 3.2 eV too high.", "Energies are from the Fermi level, and states are counted down to −12 eV, or −17 for La 5d and Zn 3d. A shell may have gaps between its marks, so its centre is a mean and needn't be a level. Weight in a distant band can pull a mark far out, and the centre too.", "Densities of states are of both spins, and are converged to about 5%, except beside narrow peaks and in dips. Those at the Fermi level are averaged over about 0.1 eV, so beside a steep edge they take in its tail.", "The rest of the states lies in shells that aren't named, such as most elements' outer s, or in no orbital, as between the atoms. Most metals' empty p shells aren't projected on, so their neighbours' counts and shares take in part of that weight.", "The d shell of La is wide enough to take in part of the neighbours' states, so its weight in the filled states and at the Fermi level can be too high.", "The f shell of La is empty in the free atom, so its count is mixed in from other states, and its weight in the filled states and at the Fermi level depends much on the projection."], "structure": {"cell": {"a": 4.207, "b": 9.108, "c": 12.319}, "sites": [["La", "2a", 0, 0, 0], ["La", "4i", 0, 0, 0.316], ["Ni", "4h", 0, 0.2073, 0.5], ["Ni", "8l", 0, 0.2731, 0.1033], ["Zn", "2d", 0.5, 0, 0.5], ["Zn", "8l", 0, 0.3326, 0.3184]], "relaxed_in": "r²SCAN", "starting_structure": "a calculated one from the Alexandria database"}, "values": {"filled_shells": {"La 5d": {"electrons_per_atom": 2.8, "centre_eV": -2.56, "lower_mark_eV": -5.7, "upper_mark_eV": -0.4}, "La 4f": {"electrons_per_atom": 0.2, "centre_eV": -1.64, "lower_mark_eV": -4.2, "upper_mark_eV": -0.3}, "Ni 3d": {"electrons_per_atom": 8.9, "centre_eV": -1.79, "lower_mark_eV": -3.0, "upper_mark_eV": -0.8}, "Zn 3d": {"electrons_per_atom": 9.9, "centre_eV": -7.3, "lower_mark_eV": -7.6, "upper_mark_eV": -7.1}}, "states_at_the_fermi_level_per_eV_per_atom": 0.6, "mean_states_per_eV_per_atom_in_ranges_from_the_fermi_level": {"−1.5 to 0 eV": 1.28, "−0.3 to 0 eV": 0.58, "0 to 0.3 eV": 0.6, "0 to 1.5 eV": 0.55}, "shares_at_the_fermi_level_percent": {"Ni 3d": 38, "La 5d": 29, "La 4f": 3, "Zn 3d": 1, "the rest": 29}, "states_at_the_fermi_level_per_eV_per_atom_of_its_element": {"La 5d": 0.8, "La 4f": 0.095, "Ni 3d": 0.53, "Zn 3d": 0.011}}, "ground_state": {"method": "r²SCAN", "program": "our DFT code", "energy_above_hull_meV_per_atom": 36, "magnetic_order": "none"}, "notes_on_the_results": {"notes": ["Within 1.5 eV of the Fermi level the density of states, per eV and atom and averaged over about 0.1 eV, is highest (2.34) at −1.30 eV. It stays above half of that from −2.83 to −0.83 eV, which reaches beyond those 1.5 eV. Within 1.5 eV of the Fermi level it is lowest (0.41) at +1.20 eV."]}, "run_times": {"this_property": ["Our DFT code, r²SCAN single point with density of states (14 atoms, 9×9×9 k-mesh, 17×17×17 k-mesh for the density of states): 96 s on 16 vCPUs (AMD EPYC)."]}}